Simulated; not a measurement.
{"material": "amorphous Hf₀.₈Si₀.₂O₁.₂₂N₀.₅₂ on GaN", "family": "amorphous insulators on GaN and silicon carbide", "design": {"channel": "GaN", "host": "Hf", "guest": "Si", "share": 0.2, "nitrogen": 0.3}, "what": "one periodic stack of amorphous Hf₀.₈Si₀.₂O₁.₂₂N₀.₅₂ and GaN(0001), with two interfaces", "formula": "Ga120Hf33H18N144O55Si8", "method": "Quenched from the melt with the learned potential PET-MAD, and partly relaxed in r²SCAN with the channel's inner planes held. The barriers use this stack's line-up, HSE06 edges for the channel, and dielectric-dependent PBE0 edges for the vibrating glass. The channel is two mirrored halves, whose backs are capped with hydrogen and face each other across a gap.", "check_against_measurements": {"summary": "Barriers for holes were compared with 18 photoemission values from three groups, mostly of simple oxides on GaN. A change of insulator within one group's values was 0.63 eV off, against 1.03 eV for predicting no change, but among the metal oxides alone it was hardly better than predicting no change. Barriers for electrons failed the same check (1.6 eV off, no better than no change), and oxynitrides, the interface's own dipole and the other properties are unchecked.", "properties": {"barrier for holes": {"bar": "missed, with an error in a change of 0.63 eV, where 0.5 was allowed and predicting no change gives 1.03", "least_change_taken_as_resolved": "0.65 eV"}}, "failed": {"barrier for electrons": "an error in a change of 1.63 eV, against a bar of 0.50 and 1.60 for predicting no change"}}, "known_limit": "Against 12 measured cases on GaN and SiC, ten of this method's conduction edges were within about 0.8 eV, as often high as low. MgO's was about 3 eV too low, and that of an oxide of Al and Ti 1.5 eV too high. So a change in the barrier for electrons between insulators was no better than predicting none.", "caveats": ["By our own rule, a cell is partly crystallised if its cations' strongest Bragg peak is over half a perfect crystal's. Glassy ones have 0.15 to 0.4 of it, and some lie between.", "The hybrid's gaps of these glasses can miss those of real films by about 2 eV either way. Silica's is 9.9 eV against a measured 8.9 (Afanas'ev and Stesmans, 2000), and MgO's barriers on GaN are 2.3 eV for holes and 0.1 for electrons, against a measured 1.2 and 2.8 (Supardan and colleagues, 2019)."], "against_photoemission": "This very pair wasn't compared. In the check's HfO₂ on GaN, the barrier for holes is 0.31 eV above the median of 2 series of measurements (whose values span 1.3 eV). Nitrogen moves the valence edge, and this design may miss by another amount.", "quench_ps": 13.8, "partly_crystallised": false, "strongest_bragg_peak_of_the_cations": 0.358, "barriers_ev": {"electrons": 1.796, "holes": -0.214}, "r2scan_gap_at_one_k_point_ev": 1.574, "largest_force_left_ev_angstrom": 0.078, "structure_from_learned_potential": {"lattice_angstrom": [[9.567, 5.524, 0.0], [-9.567, 5.524, 0.0], [0.0, 0.0, 46.696]], "sites_fractional": [["Ga", 0.9991, 0.505, 0.5978], ["Ga", 0.1696, 0.8346, 0.6001], ["Ga", 0.0011, 0.0005, 0.5995], ["Ga", 0.1621, 0.3295, 0.5995], ["Ga", 0.3331, 0.6642, 0.5965], ["Ga", 0.3301, 0.1674, 0.6035], ["Ga", 0.4934, 0.4995, 0.6013], ["Ga", 0.6676, 0.8373, 0.6014], ["Ga", 0.5019, 0.0002, 0.601], ["Ga", 0.6543, 0.3299, 0.6055], ["Ga", 0.8295, 0.6659, 0.5995], ["Ga", 0.8338, 0.1772, 0.601], ["N", 0.1674, 0.6701, 0.5851], ["N", 0.3354, 0.0023, 0.5881], ["N", 0.1651, 0.1659, 0.5862], ["N", 0.3291, 0.4955, 0.5858], ["N", 0.5009, 0.8342, 0.5869], ["N", 0.4961, 0.335, 0.5879], ["N", 0.662, 0.667, 0.5876], ["N", 0.8349, 0.0084, 0.5874], ["N", 0.6649, 0.1714, 0.5885], ["N", 0.8245, 0.4965, 0.5875], ["N", 0.0008, 0.8319, 0.5874], ["N", 0.999, 0.3361, 0.5865], ["Ga", 0.1665, 0.6674, 0.544], ["Ga", 0.3339, 0.0011, 0.5458], ["Ga", 0.1673, 0.1666, 0.545], ["Ga", 0.3332, 0.4985, 0.5444], ["Ga", 0.5011, 0.8343, 0.5449], ["Ga", 0.4999, 0.3333, 0.5461], ["Ga", 0.6653, 0.6664, 0.5454], ["Ga", 0.8336, 0.0016, 0.5454], ["Ga", 0.6665, 0.1684, 0.5459], ["Ga", 0.8307, 0.4986, 0.5455], ["Ga", 0.0005, 0.8332, 0.545], ["Ga", 0.9999, 0.333, 0.5447], ["N", 0.0, 0.5, 0.5315], ["N", 0.1667, 0.8333, 0.5315], ["N", 0.0, 0.0, 0.5315], ["N", 0.1667, 0.3333, 0.5315], ["N", 0.3333, 0.6667, 0.5315], ["N", 0.3333, 0.1667, 0.5315], ["N", 0.5, 0.5, 0.5315], ["N", 0.6667, 0.8333, 0.5315], ["N", 0.5, 0.0, 0.5315], ["N", 0.6667, 0.3333, 0.5315], ["N", 0.8333, 0.6667, 0.5315], ["N", 0.8333, 0.1667, 0.5315], ["Ga", 0.0, 0.5, 0.4896], ["Ga", 0.1667, 0.8333, 0.4896], ["Ga", 0.0, 0.0, 0.4896], ["Ga", 0.1667, 0.3333, 0.4896], ["Ga", 0.3333, 0.6667, 0.4896], ["Ga", 0.3333, 0.1667, 0.4896], ["Ga", 0.5, 0.5, 0.4896], ["Ga", 0.6667, 0.8333, 0.4896], ["Ga", 0.5, 0.0, 0.4896], ["Ga", 0.6667, 0.3333, 0.4896], ["Ga", 0.8333, 0.6667, 0.4896], ["Ga", 0.8333, 0.1667, 0.4896], ["N", 0.1667, 0.6667, 0.4759], ["N", 0.3333, 1.0, 0.4759], ["N", 0.1667, 0.1667, 0.4759], ["N", 0.3333, 0.5, 0.4759], ["N", 0.5, 0.8333, 0.4759], ["N", 0.5, 0.3333, 0.4759], ["N", 0.6667, 0.6667, 0.4759], ["N", 0.8333, 1.0, 0.4759], ["N", 0.6667, 0.1667, 0.4759], ["N", 0.8333, 0.5, 0.4759], ["N", 0.0, 0.8333, 0.4759], ["N", 1.0, 0.3333, 0.4759], ["Ga", 0.1667, 0.6667, 0.434], ["Ga", 0.3333, 1.0, 0.434], ["Ga", 0.1667, 0.1667, 0.434], ["Ga", 0.3333, 0.5, 0.434], ["Ga", 0.5, 0.8333, 0.434], ["Ga", 0.5, 0.3333, 0.434], ["Ga", 0.6667, 0.6667, 0.434], ["Ga", 0.8333, 1.0, 0.434], ["Ga", 0.6667, 0.1667, 0.434], ["Ga", 0.8333, 0.5, 0.434], ["Ga", 0.0, 0.8333, 0.434], ["Ga", 1.0, 0.3333, 0.434], ["N", 0.0, 0.5, 0.4203], ["N", 0.1667, 0.8333, 0.4203], ["N", 0.0, 0.0, 0.4203], ["N", 0.1667, 0.3333, 0.4203], ["N", 0.3333, 0.6667, 0.4203], ["N", 0.3333, 0.1667, 0.4203], ["N", 0.5, 0.5, 0.4203], ["N", 0.6667, 0.8333, 0.4203], ["N", 0.5, 0.0, 0.4203], ["N", 0.6667, 0.3333, 0.4203], ["N", 0.8333, 0.6667, 0.4203], ["N", 0.8333, 0.1667, 0.4203], ["Ga", 0.0, 0.5, 0.3784], ["Ga", 0.1667, 0.8333, 0.3784], ["Ga", 0.0, 0.0, 0.3784], ["Ga", 0.1667, 0.3333, 0.3784], ["Ga", 0.3333, 0.6667, 0.3784], ["Ga", 0.3333, 0.1667, 0.3784], ["Ga", 0.5, 0.5, 0.3784], ["Ga", 0.6667, 0.8333, 0.3784], ["Ga", 0.5, 0.0, 0.3784], ["Ga", 0.6667, 0.3333, 0.3784], ["Ga", 0.8333, 0.6667, 0.3784], ["Ga", 0.8333, 0.1667, 0.3784], ["N", 0.1667, 0.6667, 0.3647], ["N", 0.3333, 1.0, 0.3647], ["N", 0.1667, 0.1667, 0.3647], ["N", 0.3333, 0.5, 0.3647], ["N", 0.5, 0.8333, 0.3647], ["N", 0.5, 0.3333, 0.3647], ["N", 0.6667, 0.6667, 0.3647], ["N", 0.8333, 1.0, 0.3647], ["N", 0.6667, 0.1667, 0.3647], ["N", 0.8333, 0.5, 0.3647], ["N", 0.0, 0.8333, 0.3647], ["N", 1.0, 0.3333, 0.3647], ["H", 0.3333, 1.0, 0.3428], ["H", 0.1667, 0.1667, 0.3428], ["H", 0.3333, 0.5, 0.3428], ["H", 0.5, 0.8333, 0.3428], ["H", 0.6667, 0.6667, 0.3428], ["H", 0.6667, 0.1667, 0.3428], ["H", 0.8333, 0.5, 0.3428], ["H", 0.0, 0.8333, 0.3428], ["H", 1.0, 0.3333, 0.3428], ["Ga", 0.0028, 0.4953, 0.9987], ["Ga", 0.1672, 0.8281, 0.0008], ["Ga", 0.0002, 0.9966, 0.0024], ["Ga", 0.1641, 0.3276, 0.9997], ["Ga", 0.3309, 0.6603, 0.9992], ["Ga", 0.3302, 0.1602, 0.0024], ["Ga", 0.4964, 0.4912, 0.999], ["Ga", 0.6666, 0.8311, 0.0073], ["Ga", 0.5014, 0.9997, 0.9993], ["Ga", 0.6676, 0.3282, 0.9998], ["Ga", 0.8313, 0.6574, 0.0026], ["Ga", 0.8337, 0.1643, 0.9976], ["N", 0.1674, 0.6617, 0.014], ["N", 0.3331, 0.995, 0.014], ["N", 0.167, 0.1653, 0.0151], ["N", 0.3329, 0.4951, 0.013], ["N", 0.4974, 0.829, 0.0131], ["N", 0.5014, 0.3291, 0.0135], ["N", 0.6629, 0.6602, 0.0132], ["N", 0.8322, 0.9983, 0.0144], ["N", 0.668, 0.1645, 0.0138], ["N", 0.8337, 0.4922, 0.0139], ["N", 0.9981, 0.826, 0.0148], ["N", 1.0, 0.329, 0.0136], ["Ga", 0.1662, 0.6654, 0.0555], ["Ga", 0.3334, 0.9991, 0.0558], ["Ga", 0.1672, 0.1676, 0.0564], ["Ga", 0.3328, 0.4991, 0.0552], ["Ga", 0.4976, 0.833, 0.0561], ["Ga", 0.5009, 0.333, 0.0556], ["Ga", 0.6659, 0.6642, 0.0565], ["Ga", 0.8348, 0.0024, 0.0565], ["Ga", 0.6675, 0.1668, 0.0553], ["Ga", 0.8338, 0.4978, 0.0558], ["Ga", 0.0005, 0.8326, 0.0562], ["Ga", 0.0, 0.3329, 0.0551], ["N", 0.0, 0.5, 0.0693], ["N", 0.1667, 0.8333, 0.0693], ["N", 0.0, 0.0, 0.0693], ["N", 0.1667, 0.3333, 0.0693], ["N", 0.3333, 0.6667, 0.0693], ["N", 0.3333, 0.1667, 0.0693], ["N", 0.5, 0.5, 0.0693], ["N", 0.6667, 0.8333, 0.0693], ["N", 0.5, 0.0, 0.0693], ["N", 0.6667, 0.3333, 0.0693], ["N", 0.8333, 0.6667, 0.0693], ["N", 0.8333, 0.1667, 0.0693], ["Ga", 0.0, 0.5, 0.1112], ["Ga", 0.1667, 0.8333, 0.1112], ["Ga", 0.0, 0.0, 0.1112], ["Ga", 0.1667, 0.3333, 0.1112], ["Ga", 0.3333, 0.6667, 0.1112], ["Ga", 0.3333, 0.1667, 0.1112], ["Ga", 0.5, 0.5, 0.1112], ["Ga", 0.6667, 0.8333, 0.1112], ["Ga", 0.5, 0.0, 0.1112], ["Ga", 0.6667, 0.3333, 0.1112], ["Ga", 0.8333, 0.6667, 0.1112], ["Ga", 0.8333, 0.1667, 0.1112], ["N", 0.1667, 0.6667, 0.1249], ["N", 0.3333, 1.0, 0.1249], ["N", 0.1667, 0.1667, 0.1249], ["N", 0.3333, 0.5, 0.1249], ["N", 0.5, 0.8333, 0.1249], ["N", 0.5, 0.3333, 0.1249], ["N", 0.6667, 0.6667, 0.1249], ["N", 0.8333, 1.0, 0.1249], ["N", 0.6667, 0.1667, 0.1249], ["N", 0.8333, 0.5, 0.1249], ["N", 0.0, 0.8333, 0.1249], ["N", 1.0, 0.3333, 0.1249], ["Ga", 0.1667, 0.6667, 0.1669], ["Ga", 0.3333, 1.0, 0.1669], ["Ga", 0.1667, 0.1667, 0.1669], ["Ga", 0.3333, 0.5, 0.1669], ["Ga", 0.5, 0.8333, 0.1669], ["Ga", 0.5, 0.3333, 0.1669], ["Ga", 0.6667, 0.6667, 0.1669], ["Ga", 0.8333, 1.0, 0.1669], ["Ga", 0.6667, 0.1667, 0.1669], ["Ga", 0.8333, 0.5, 0.1669], ["Ga", 0.0, 0.8333, 0.1669], ["Ga", 1.0, 0.3333, 0.1669], ["N", 0.0, 0.5, 0.1806], ["N", 0.1667, 0.8333, 0.1806], ["N", 0.0, 0.0, 0.1806], ["N", 0.1667, 0.3333, 0.1806], ["N", 0.3333, 0.6667, 0.1806], ["N", 0.3333, 0.1667, 0.1806], ["N", 0.5, 0.5, 0.1806], ["N", 0.6667, 0.8333, 0.1806], ["N", 0.5, 0.0, 0.1806], ["N", 0.6667, 0.3333, 0.1806], ["N", 0.8333, 0.6667, 0.1806], ["N", 0.8333, 0.1667, 0.1806], ["Ga", 0.0, 0.5, 0.2225], ["Ga", 0.1667, 0.8333, 0.2225], ["Ga", 0.0, 0.0, 0.2225], ["Ga", 0.1667, 0.3333, 0.2225], ["Ga", 0.3333, 0.6667, 0.2225], ["Ga", 0.3333, 0.1667, 0.2225], ["Ga", 0.5, 0.5, 0.2225], ["Ga", 0.6667, 0.8333, 0.2225], ["Ga", 0.5, 0.0, 0.2225], ["Ga", 0.6667, 0.3333, 0.2225], ["Ga", 0.8333, 0.6667, 0.2225], ["Ga", 0.8333, 0.1667, 0.2225], ["N", 0.1667, 0.6667, 0.2362], ["N", 0.3333, 1.0, 0.2362], ["N", 0.1667, 0.1667, 0.2362], ["N", 0.3333, 0.5, 0.2362], ["N", 0.5, 0.8333, 0.2362], ["N", 0.5, 0.3333, 0.2362], ["N", 0.6667, 0.6667, 0.2362], ["N", 0.8333, 1.0, 0.2362], ["N", 0.6667, 0.1667, 0.2362], ["N", 0.8333, 0.5, 0.2362], ["N", 0.0, 0.8333, 0.2362], ["N", 1.0, 0.3333, 0.2362], ["H", 0.3333, 1.0, 0.258], ["H", 0.1667, 0.1667, 0.258], ["H", 0.3333, 0.5, 0.258], ["H", 0.5, 0.8333, 0.258], ["H", 0.6667, 0.6667, 0.258], ["H", 0.6667, 0.1667, 0.258], ["H", 0.8333, 0.5, 0.258], ["H", 0.0, 0.8333, 0.258], ["H", 1.0, 0.3333, 0.258], ["O", 0.0509, 0.0823, 0.7207], ["Hf", 0.836, 0.6, 0.6771], ["N", 0.4555, 0.1824, 0.6974], ["Hf", 0.3975, 0.7495, 0.7078], ["N", 0.7092, 0.8753, 0.7467], ["O", 0.933, 0.2165, 0.7478], ["O", 0.7125, 0.1803, 0.7995], ["N", 0.4523, 0.8993, 0.7459], ["O", 0.4924, 0.2156, 0.6383], ["O", 0.1838, 0.3335, 0.8543], ["N", 0.2144, 0.9762, 0.7433], ["N", 0.0051, 0.6739, 0.9143], ["O", 0.345, 0.0253, 0.8051], ["O", 0.3234, 0.6472, 0.9595], ["Hf", 0.6695, 0.0086, 0.8212], ["O", 0.1595, 0.3178, 0.9589], ["O", 0.5035, 0.1621, 0.9117], ["Hf", 0.0995, 0.1393, 0.6673], ["N", 0.6963, 0.8613, 0.6411], ["Hf", 0.842, 0.0504, 0.7233], ["O", 0.5193, 0.0161, 0.9611], ["O", 0.0499, 0.5405, 0.8436], ["O", 0.3459, 0.8314, 0.9043], ["O", 0.3243, 0.1651, 0.9622], ["O", 0.8968, 0.7088, 0.8512], ["Hf", 0.4903, 0.667, 0.8199], ["Hf", 0.5348, 0.0893, 0.7236], ["O", 0.4427, 0.5927, 0.6936], ["N", 0.2044, 0.6228, 0.684], ["Si", 0.1767, 0.6518, 0.6493], ["O", 0.7397, 0.4169, 0.6465], ["O", 0.8478, 0.7211, 0.7407], ["Hf", 0.2975, 0.9032, 0.7727], ["O", 0.8265, 0.6384, 0.9627], ["O", 0.5652, 0.2085, 0.7584], ["N", 0.1788, 0.0098, 0.9065], ["Si", 0.8723, 0.386, 0.655], ["O", 0.668, 0.989, 0.9066], ["N", 0.5318, 0.8411, 0.7974], ["Hf", 0.9985, 0.3172, 0.9325], ["O", 0.1661, 0.7307, 0.7911], ["O", 0.8837, 0.0679, 0.6792], ["O", 0.6621, 0.338, 0.9574], ["O", 0.7626, 0.4436, 0.7837], ["O", 0.3001, 0.6253, 0.6357], ["O", 0.513, 0.9923, 0.6412], ["Si", 0.4372, 0.1282, 0.8309], ["Hf", 0.0279, 0.8732, 0.7202], ["Hf", 0.0113, 0.8169, 0.8839], ["O", 0.2999, 0.3608, 0.7453], ["N", 0.0146, 0.5231, 0.6381], ["Hf", 0.5025, 0.3524, 0.669], ["O", 0.5826, 0.5391, 0.7525], ["O", 0.8197, 0.2256, 0.6426], ["O", 0.9936, 0.9921, 0.8596], ["O", 0.4818, 0.4657, 0.9593], ["O", 0.1552, 0.8104, 0.9613], ["O", 0.0964, 0.5281, 0.7348], ["Hf", 0.6783, 0.0065, 0.6649], ["O", 0.3877, 0.5072, 0.7932], ["Hf", 0.2843, 0.167, 0.7195], ["N", 0.8398, 0.8008, 0.6891], ["Hf", 0.5044, 0.7949, 0.8855], ["Hf", 0.3574, 0.5154, 0.9315], ["N", 0.8971, 0.4448, 0.6893], ["Hf", 0.8402, 0.8498, 0.829], ["O", 0.1442, 0.3014, 0.6391], ["N", 0.1771, 0.5055, 0.9096], ["N", 0.8709, 0.8374, 0.9104], ["O", 0.9738, 0.9701, 0.6396], ["O", 0.5105, 0.0458, 0.8482], ["N", 0.3371, 0.1472, 0.8562], ["Hf", 0.1117, 0.3567, 0.7344], ["Hf", 0.4728, 0.2935, 0.9375], ["N", 0.5075, 0.6563, 0.9094], ["Hf", 0.7702, 0.623, 0.778], ["Hf", 0.1898, 0.6833, 0.9321], ["Hf", 0.6513, 0.7001, 0.7168], ["O", 0.601, 0.8478, 0.6951], ["N", 0.4425, 0.6629, 0.7453], ["Hf", 0.1834, 0.5048, 0.8649], ["O", 0.8376, 0.0032, 0.8087], ["N", 0.0107, 0.4972, 0.9579], ["Hf", 0.8581, 0.4959, 0.9362], ["O", 0.172, 0.0037, 0.6874], ["O", 0.5485, 0.2723, 0.8146], ["Si", 0.6504, 0.2772, 0.7884], ["N", 0.0199, 0.166, 0.9068], ["O", 0.8286, 0.6987, 0.6397], ["N", 0.6862, 0.8723, 0.8553], ["N", 0.3039, 0.2933, 0.6837], ["Hf", 0.1445, 0.1363, 0.9369], ["O", 0.0247, 0.6991, 0.7031], ["O", 0.6488, 0.5175, 0.6937], ["Hf", 0.6648, 0.1289, 0.9337], ["Hf", 0.2885, 0.4654, 0.6673], ["Si", 0.8287, 0.8423, 0.6539], ["Hf", 0.3452, 0.0086, 0.8861], ["Hf", 0.0615, 0.7077, 0.827], ["O", 0.2051, 0.8105, 0.6408], ["Hf", 0.3541, 0.0277, 0.6611], ["O", 0.9379, 0.7693, 0.7997], ["O", 0.8311, 0.3282, 0.9135], ["O", 0.4554, 0.47, 0.6409], ["Si", 0.0527, 0.5627, 0.7039], ["Si", 0.5476, 0.8289, 0.761], ["O", 0.6736, 0.6706, 0.8107], ["Hf", 0.9752, 0.8147, 0.9448], ["O", 0.7079, 0.1158, 0.7064], ["O", 0.4045, 0.926, 0.6922], ["N", 0.3739, 0.6584, 0.8534], ["O", 0.2336, 0.0934, 0.6381], ["Hf", 0.1806, 0.1733, 0.8724], ["N", 0.0103, 0.9928, 0.9634], ["O", 0.33, 0.3152, 0.913], ["N", 0.8356, 0.1746, 0.9581], ["Hf", 0.8421, 0.9804, 0.8924], ["O", 0.1787, 0.843, 0.858], ["O", 0.1079, 0.3394, 0.6936], ["Si", 0.4249, 0.5119, 0.7596]]}, "structure_after_r2scan": {"lattice_angstrom": [[9.567, 5.524, 0.0], [-9.567, 5.524, 0.0], [0.0, 0.0, 46.696]], "sites_fractional": [["Ga", 0.001, 0.5068, 0.5984], ["Ga", 0.1716, 0.8366, 0.6004], ["Ga", 0.0011, 0.0014, 0.5993], ["Ga", 0.1629, 0.3308, 0.6004], ["Ga", 0.3344, 0.665, 0.5969], ["Ga", 0.3296, 0.1681, 0.6026], ["Ga", 0.4943, 0.5002, 0.6018], ["Ga", 0.6688, 0.8387, 0.6017], ["Ga", 0.5038, 0.0015, 0.6003], ["Ga", 0.6525, 0.328, 0.6064], ["Ga", 0.8304, 0.6666, 0.6001], ["Ga", 0.8349, 0.1795, 0.6015], ["N", 0.1694, 0.6718, 0.5852], ["N", 0.3367, 0.0036, 0.5877], ["N", 0.1645, 0.1672, 0.5861], ["N", 0.3298, 0.4962, 0.5861], ["N", 0.5018, 0.8342, 0.5867], ["N", 0.4965, 0.3356, 0.5879], ["N", 0.6633, 0.6679, 0.5877], ["N", 0.8359, 0.0101, 0.5874], ["N", 0.6666, 0.173, 0.5881], ["N", 0.8254, 0.4971, 0.588], ["N", 0.0019, 0.8329, 0.5873], ["N", 0.0005, 0.3379, 0.5867], ["Ga", 0.1667, 0.6675, 0.5442], ["Ga", 0.3339, 0.001, 0.5457], ["Ga", 0.167, 0.167, 0.5451], ["Ga", 0.3331, 0.4984, 0.5448], ["Ga", 0.5012, 0.8342, 0.545], ["Ga", 0.5002, 0.3337, 0.5462], ["Ga", 0.6654, 0.6665, 0.5457], ["Ga", 0.8337, 0.002, 0.5456], ["Ga", 0.6672, 0.1689, 0.5459], ["Ga", 0.8307, 0.4986, 0.546], ["Ga", 0.0005, 0.833, 0.5452], ["Ga", 0.0001, 0.3331, 0.5451], ["N", 0.0, 0.5, 0.5315], ["N", 0.1667, 0.8333, 0.5315], ["N", 0.0, 0.0, 0.5315], ["N", 0.1667, 0.3333, 0.5315], ["N", 0.3333, 0.6667, 0.5315], ["N", 0.3333, 0.1667, 0.5315], ["N", 0.5, 0.5, 0.5315], ["N", 0.6667, 0.8333, 0.5315], ["N", 0.5, 0.0, 0.5315], ["N", 0.6667, 0.3333, 0.5315], ["N", 0.8333, 0.6667, 0.5315], ["N", 0.8333, 0.1667, 0.5315], ["Ga", 0.0, 0.5, 0.4896], ["Ga", 0.1667, 0.8333, 0.4896], ["Ga", 0.0, 0.0, 0.4896], ["Ga", 0.1667, 0.3333, 0.4896], ["Ga", 0.3333, 0.6667, 0.4896], ["Ga", 0.3333, 0.1667, 0.4896], ["Ga", 0.5, 0.5, 0.4896], ["Ga", 0.6667, 0.8333, 0.4896], ["Ga", 0.5, 0.0, 0.4896], ["Ga", 0.6667, 0.3333, 0.4896], ["Ga", 0.8333, 0.6667, 0.4896], ["Ga", 0.8333, 0.1667, 0.4896], ["N", 0.1667, 0.6667, 0.4759], ["N", 0.3333, 1.0, 0.4759], ["N", 0.1667, 0.1667, 0.4759], ["N", 0.3333, 0.5, 0.4759], ["N", 0.5, 0.8333, 0.4759], ["N", 0.5, 0.3333, 0.4759], ["N", 0.6667, 0.6667, 0.4759], ["N", 0.8333, 1.0, 0.4759], ["N", 0.6667, 0.1667, 0.4759], ["N", 0.8333, 0.5, 0.4759], ["N", 0.0, 0.8333, 0.4759], ["N", 1.0, 0.3333, 0.4759], ["Ga", 0.1667, 0.6667, 0.434], ["Ga", 0.3333, 1.0, 0.434], ["Ga", 0.1667, 0.1667, 0.434], ["Ga", 0.3333, 0.5, 0.434], ["Ga", 0.5, 0.8333, 0.434], ["Ga", 0.5, 0.3333, 0.434], ["Ga", 0.6667, 0.6667, 0.434], ["Ga", 0.8333, 1.0, 0.434], ["Ga", 0.6667, 0.1667, 0.434], ["Ga", 0.8333, 0.5, 0.434], ["Ga", 0.0, 0.8333, 0.434], ["Ga", 1.0, 0.3333, 0.434], ["N", 0.0, 0.5, 0.4203], ["N", 0.1667, 0.8333, 0.4203], ["N", 0.0, 0.0, 0.4203], ["N", 0.1667, 0.3333, 0.4203], ["N", 0.3333, 0.6667, 0.4203], ["N", 0.3333, 0.1667, 0.4203], ["N", 0.5, 0.5, 0.4203], ["N", 0.6667, 0.8333, 0.4203], ["N", 0.5, 0.0, 0.4203], ["N", 0.6667, 0.3333, 0.4203], ["N", 0.8333, 0.6667, 0.4203], ["N", 0.8333, 0.1667, 0.4203], ["Ga", 0.0, 0.5, 0.3784], ["Ga", 0.1667, 0.8333, 0.3784], ["Ga", 0.0, 0.0, 0.3784], ["Ga", 0.1667, 0.3333, 0.3784], ["Ga", 0.3333, 0.6667, 0.3784], ["Ga", 0.3333, 0.1667, 0.3784], ["Ga", 0.5, 0.5, 0.3784], ["Ga", 0.6667, 0.8333, 0.3784], ["Ga", 0.5, 0.0, 0.3784], ["Ga", 0.6667, 0.3333, 0.3784], ["Ga", 0.8333, 0.6667, 0.3784], ["Ga", 0.8333, 0.1667, 0.3784], ["N", 0.1667, 0.6667, 0.3647], ["N", 0.3333, 1.0, 0.3647], ["N", 0.1667, 0.1667, 0.3647], ["N", 0.3333, 0.5, 0.3647], ["N", 0.5, 0.8333, 0.3647], ["N", 0.5, 0.3333, 0.3647], ["N", 0.6667, 0.6667, 0.3647], ["N", 0.8333, 1.0, 0.3647], ["N", 0.6667, 0.1667, 0.3647], ["N", 0.8333, 0.5, 0.3647], ["N", 0.0, 0.8333, 0.3647], ["N", 1.0, 0.3333, 0.3647], ["H", 0.3333, 1.0, 0.3428], ["H", 0.1667, 0.1667, 0.3428], ["H", 0.3333, 0.5, 0.3428], ["H", 0.5, 0.8333, 0.3428], ["H", 0.6667, 0.6667, 0.3428], ["H", 0.6667, 0.1667, 0.3428], ["H", 0.8333, 0.5, 0.3428], ["H", 0.0, 0.8333, 0.3428], ["H", 1.0, 0.3333, 0.3428], ["Ga", 0.0045, 0.4983, 0.9981], ["Ga", 0.1688, 0.8304, 0.0006], ["Ga", 0.002, 0.9995, 0.0018], ["Ga", 0.1654, 0.3301, 0.9991], ["Ga", 0.3317, 0.6627, 0.999], ["Ga", 0.3314, 0.163, 0.0017], ["Ga", 0.4973, 0.4937, 0.9988], ["Ga", 0.6676, 0.8336, 0.0064], ["Ga", 0.503, 0.0022, 0.999], ["Ga", 0.6684, 0.3308, 0.9992], ["Ga", 0.8316, 0.6589, 0.0025], ["Ga", 0.8352, 0.1676, 0.9971], ["N", 0.1686, 0.6642, 0.0139], ["N", 0.3345, 0.9979, 0.0138], ["N", 0.1688, 0.1682, 0.0149], ["N", 0.3339, 0.4974, 0.0129], ["N", 0.4985, 0.8312, 0.0131], ["N", 0.5022, 0.3314, 0.0135], ["N", 0.6638, 0.6626, 0.0132], ["N", 0.8336, 0.0006, 0.0142], ["N", 0.669, 0.1671, 0.0137], ["N", 0.8346, 0.4941, 0.0138], ["N", 0.999, 0.8278, 0.0146], ["N", 0.002, 0.3321, 0.0134], ["Ga", 0.1662, 0.6656, 0.0553], ["Ga", 0.3335, 0.9996, 0.0555], ["Ga", 0.1674, 0.1681, 0.056], ["Ga", 0.3327, 0.4992, 0.0549], ["Ga", 0.4976, 0.8332, 0.0558], ["Ga", 0.5009, 0.3331, 0.0553], ["Ga", 0.6659, 0.6646, 0.0562], ["Ga", 0.8349, 0.0026, 0.0561], ["Ga", 0.6676, 0.1673, 0.055], ["Ga", 0.8339, 0.4978, 0.0555], ["Ga", 0.0005, 0.8328, 0.0559], ["Ga", 0.0003, 0.3334, 0.0548], ["N", 0.0, 0.5, 0.0693], ["N", 0.1667, 0.8333, 0.0693], ["N", 0.0, 0.0, 0.0693], ["N", 0.1667, 0.3333, 0.0693], ["N", 0.3333, 0.6667, 0.0693], ["N", 0.3333, 0.1667, 0.0693], ["N", 0.5, 0.5, 0.0693], ["N", 0.6667, 0.8333, 0.0693], ["N", 0.5, 0.0, 0.0693], ["N", 0.6667, 0.3333, 0.0693], ["N", 0.8333, 0.6667, 0.0693], ["N", 0.8333, 0.1667, 0.0693], ["Ga", 0.0, 0.5, 0.1112], ["Ga", 0.1667, 0.8333, 0.1112], ["Ga", 0.0, 0.0, 0.1112], ["Ga", 0.1667, 0.3333, 0.1112], ["Ga", 0.3333, 0.6667, 0.1112], ["Ga", 0.3333, 0.1667, 0.1112], ["Ga", 0.5, 0.5, 0.1112], ["Ga", 0.6667, 0.8333, 0.1112], ["Ga", 0.5, 0.0, 0.1112], ["Ga", 0.6667, 0.3333, 0.1112], ["Ga", 0.8333, 0.6667, 0.1112], ["Ga", 0.8333, 0.1667, 0.1112], ["N", 0.1667, 0.6667, 0.1249], ["N", 0.3333, 1.0, 0.1249], ["N", 0.1667, 0.1667, 0.1249], ["N", 0.3333, 0.5, 0.1249], ["N", 0.5, 0.8333, 0.1249], ["N", 0.5, 0.3333, 0.1249], ["N", 0.6667, 0.6667, 0.1249], ["N", 0.8333, 1.0, 0.1249], ["N", 0.6667, 0.1667, 0.1249], ["N", 0.8333, 0.5, 0.1249], ["N", 0.0, 0.8333, 0.1249], ["N", 1.0, 0.3333, 0.1249], ["Ga", 0.1667, 0.6667, 0.1669], ["Ga", 0.3333, 1.0, 0.1669], ["Ga", 0.1667, 0.1667, 0.1669], ["Ga", 0.3333, 0.5, 0.1669], ["Ga", 0.5, 0.8333, 0.1669], ["Ga", 0.5, 0.3333, 0.1669], ["Ga", 0.6667, 0.6667, 0.1669], ["Ga", 0.8333, 1.0, 0.1669], ["Ga", 0.6667, 0.1667, 0.1669], ["Ga", 0.8333, 0.5, 0.1669], ["Ga", 0.0, 0.8333, 0.1669], ["Ga", 1.0, 0.3333, 0.1669], ["N", 0.0, 0.5, 0.1806], ["N", 0.1667, 0.8333, 0.1806], ["N", 0.0, 0.0, 0.1806], ["N", 0.1667, 0.3333, 0.1806], ["N", 0.3333, 0.6667, 0.1806], ["N", 0.3333, 0.1667, 0.1806], ["N", 0.5, 0.5, 0.1806], ["N", 0.6667, 0.8333, 0.1806], ["N", 0.5, 0.0, 0.1806], ["N", 0.6667, 0.3333, 0.1806], ["N", 0.8333, 0.6667, 0.1806], ["N", 0.8333, 0.1667, 0.1806], ["Ga", 0.0, 0.5, 0.2225], ["Ga", 0.1667, 0.8333, 0.2225], ["Ga", 0.0, 0.0, 0.2225], ["Ga", 0.1667, 0.3333, 0.2225], ["Ga", 0.3333, 0.6667, 0.2225], ["Ga", 0.3333, 0.1667, 0.2225], ["Ga", 0.5, 0.5, 0.2225], ["Ga", 0.6667, 0.8333, 0.2225], ["Ga", 0.5, 0.0, 0.2225], ["Ga", 0.6667, 0.3333, 0.2225], ["Ga", 0.8333, 0.6667, 0.2225], ["Ga", 0.8333, 0.1667, 0.2225], ["N", 0.1667, 0.6667, 0.2362], ["N", 0.3333, 1.0, 0.2362], ["N", 0.1667, 0.1667, 0.2362], ["N", 0.3333, 0.5, 0.2362], ["N", 0.5, 0.8333, 0.2362], ["N", 0.5, 0.3333, 0.2362], ["N", 0.6667, 0.6667, 0.2362], ["N", 0.8333, 1.0, 0.2362], ["N", 0.6667, 0.1667, 0.2362], ["N", 0.8333, 0.5, 0.2362], ["N", 0.0, 0.8333, 0.2362], ["N", 1.0, 0.3333, 0.2362], ["H", 0.3333, 1.0, 0.258], ["H", 0.1667, 0.1667, 0.258], ["H", 0.3333, 0.5, 0.258], ["H", 0.5, 0.8333, 0.258], ["H", 0.6667, 0.6667, 0.258], ["H", 0.6667, 0.1667, 0.258], ["H", 0.8333, 0.5, 0.258], ["H", 0.0, 0.8333, 0.258], ["H", 1.0, 0.3333, 0.258], ["O", 0.0614, 0.0891, 0.7188], ["Hf", 0.8403, 0.6073, 0.6776], ["N", 0.4609, 0.1901, 0.698], ["Hf", 0.407, 0.759, 0.7082], ["N", 0.724, 0.8943, 0.7463], ["O", 0.948, 0.2299, 0.7483], ["O", 0.7341, 0.1999, 0.8008], ["N", 0.4624, 0.9113, 0.7455], ["O", 0.5055, 0.2254, 0.639], ["O", 0.1939, 0.3451, 0.8537], ["N", 0.2235, 0.9864, 0.7433], ["N", 0.0101, 0.6831, 0.9142], ["O", 0.3631, 0.0425, 0.8041], ["O", 0.3249, 0.6522, 0.9596], ["Hf", 0.6857, 0.0252, 0.8219], ["O", 0.1631, 0.3227, 0.9586], ["O", 0.5142, 0.173, 0.9114], ["Hf", 0.1064, 0.1399, 0.6675], ["N", 0.7013, 0.8687, 0.641], ["Hf", 0.8583, 0.068, 0.7228], ["O", 0.5244, 0.0184, 0.9609], ["O", 0.0607, 0.5507, 0.8434], ["O", 0.3541, 0.8421, 0.9045], ["O", 0.3294, 0.1707, 0.9617], ["O", 0.9114, 0.7233, 0.8509], ["Hf", 0.5082, 0.6875, 0.821], ["Hf", 0.5499, 0.1047, 0.7239], ["O", 0.4438, 0.597, 0.6944], ["N", 0.2113, 0.635, 0.6844], ["Si", 0.1824, 0.6586, 0.6496], ["O", 0.7476, 0.4292, 0.6476], ["O", 0.8562, 0.733, 0.7407], ["Hf", 0.3083, 0.9141, 0.7726], ["O", 0.8278, 0.6419, 0.9627], ["O", 0.5908, 0.2259, 0.7585], ["N", 0.1953, 0.0259, 0.9051], ["Si", 0.878, 0.3941, 0.6558], ["O", 0.6768, 0.9986, 0.906], ["N", 0.5487, 0.8596, 0.7975], ["Hf", 0.0039, 0.3235, 0.9319], ["O", 0.1793, 0.7424, 0.7913], ["O", 0.8893, 0.0738, 0.6782], ["O", 0.665, 0.3427, 0.9577], ["O", 0.7843, 0.4611, 0.7842], ["O", 0.3053, 0.6308, 0.6361], ["O", 0.5188, 0.9971, 0.6397], ["Si", 0.4525, 0.1453, 0.8302], ["Hf", 0.0378, 0.8816, 0.7202], ["Hf", 0.0247, 0.8314, 0.8839], ["O", 0.3128, 0.3756, 0.7464], ["N", 0.0214, 0.5279, 0.6384], ["Hf", 0.5094, 0.3608, 0.6696], ["O", 0.5947, 0.5508, 0.7538], ["O", 0.8212, 0.2342, 0.6425], ["O", 0.0042, 0.0035, 0.8598], ["O", 0.484, 0.4698, 0.9594], ["O", 0.1598, 0.8167, 0.9614], ["O", 0.1067, 0.5487, 0.7359], ["Hf", 0.6758, 0.0081, 0.6658], ["O", 0.4021, 0.5288, 0.794], ["Hf", 0.291, 0.1777, 0.7204], ["N", 0.8476, 0.8084, 0.6889], ["Hf", 0.5122, 0.8027, 0.8862], ["Hf", 0.3634, 0.5234, 0.9312], ["N", 0.904, 0.4531, 0.69], ["Hf", 0.8557, 0.8636, 0.8285], ["O", 0.1461, 0.3036, 0.6399], ["N", 0.1832, 0.5145, 0.9096], ["N", 0.8844, 0.8521, 0.9104], ["O", 0.9805, 0.9741, 0.6393], ["O", 0.5249, 0.0637, 0.8479], ["N", 0.3497, 0.161, 0.8551], ["Hf", 0.126, 0.3796, 0.7374], ["Hf", 0.4761, 0.2996, 0.9368], ["N", 0.5177, 0.6666, 0.9106], ["Hf", 0.7839, 0.6362, 0.7782], ["Hf", 0.1968, 0.6934, 0.9313], ["Hf", 0.6619, 0.7114, 0.7175], ["O", 0.6092, 0.8492, 0.6951], ["N", 0.4589, 0.6783, 0.7457], ["Hf", 0.1943, 0.5157, 0.8646], ["O", 0.8543, 0.0207, 0.8098], ["N", 0.0137, 0.5043, 0.9575], ["Hf", 0.861, 0.5007, 0.9357], ["O", 0.1833, 0.0083, 0.6872], ["O", 0.5655, 0.2897, 0.8141], ["Si", 0.672, 0.295, 0.7889], ["N", 0.0276, 0.1773, 0.906], ["O", 0.8313, 0.7044, 0.6397], ["N", 0.6925, 0.8768, 0.8548], ["N", 0.3082, 0.2985, 0.6838], ["Hf", 0.1475, 0.14, 0.9358], ["O", 0.0302, 0.7072, 0.703], ["O", 0.6542, 0.526, 0.6944], ["Hf", 0.6684, 0.1343, 0.9335], ["Hf", 0.2909, 0.4707, 0.6685], ["Si", 0.8337, 0.8497, 0.654], ["Hf", 0.3595, 0.0204, 0.8846], ["Hf", 0.073, 0.7184, 0.8271], ["O", 0.2113, 0.8165, 0.6404], ["Hf", 0.3655, 0.0375, 0.6616], ["O", 0.953, 0.7852, 0.7991], ["O", 0.8359, 0.3337, 0.9135], ["O", 0.4602, 0.475, 0.6412], ["Si", 0.0596, 0.5726, 0.7044], ["Si", 0.5624, 0.8458, 0.7611], ["O", 0.6884, 0.6865, 0.81], ["Hf", 0.9775, 0.8175, 0.9453], ["O", 0.7191, 0.1257, 0.7061], ["O", 0.436, 0.9423, 0.6904], ["N", 0.3841, 0.6718, 0.8539], ["O", 0.2439, 0.1001, 0.6379], ["Hf", 0.195, 0.1874, 0.8718], ["N", 0.0163, 0.9987, 0.963], ["O", 0.3365, 0.3248, 0.9123], ["N", 0.84, 0.1813, 0.9578], ["Hf", 0.8515, 0.991, 0.8918], ["O", 0.1921, 0.8545, 0.8577], ["O", 0.1199, 0.3573, 0.697], ["Si", 0.4385, 0.5271, 0.7606]]}, "definitions": "The barrier for holes is the channel's valence edge less the insulator's, and that for electrons is the insulator's conduction edge less the channel's. By our own rule, the glass's valence edge passes over one filled level for every 20 anions, which in oxides usually puts it 0.2 to 0.7 eV under the highest, and with nitrogen can put it further. Its conduction edge passes over up to as many empty levels that are spread over fewer than ten atoms.", "run_times": ["r²SCAN and HSE06 on the channel's crystal (4 atoms): 11 s on 16 vCPUs (Intel Xeon).", "melt, quench and vibrations of the glass with PET-MAD, 6 runs (107 atoms): 1,680 to 2,233 s each on 4 vCPUs (AMD EPYC).", "r²SCAN relaxation of the glass in the DFT code, 6 runs (107 atoms): 261 to 727 s each on 16 vCPUs (AMD EPYC, Intel Xeon).", "levels of the glass in the DFT code, once with HSE06 and twice with dielectric-dependent PBE0, 6 runs (107 atoms): 474 to 997 s each on 16 vCPUs (AMD EPYC, Intel Xeon).", "melt and quench of the insulator on the channel with PET-MAD, 10 runs (288 atoms): 1,169 to 2,552 s each on 16 vCPUs (AMD EPYC).", "r²SCAN relaxation of the stack in the DFT code, 10 runs (378 atoms): 394 to 1,116 s each on 16 vCPUs (AMD EPYC, Intel Xeon)."]}